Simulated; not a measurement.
{"formula": "Cu2ZnSiSe4", "space_group": "Pmn2_1", "property": "point defect", "of": {"defect": "Zn on Cu's site"}, "method": {"name": "r²SCAN supercell at one k-point, searched from several starting structures in PBEsol, corrected for its size, and set against HSE06's band edges, with the energies of the states that are stable or nearly so from a larger supercell of 160 atoms", "program": "VASP 6.6.1, with our DFT code for the band edges and the permittivity, and pydefect 0.10.1 for the correction", "known_error": "This sort of defect wasn't checked systematically, but donors' levels deeper than 0.1 eV were 0.4 eV from measured ones on average, and anion vacancies' 0.6 eV; formation energies were 0.5 eV off for Schottky and Frenkel pairs, nearly all in halides, and a like calculation of neutral oxygen vacancies was 0.8 eV off; those tests had no larger supercell."}, "notes": ["Charges from +1 to −1 were calculated, in a supercell of 64 atoms whose images lie 12.1 Å apart. There, at one mean-value k-point, away from Γ, VASP relaxed 13 defect structures with PBEsol, and then, with r²SCAN, the best at each charge that the defect held. A relaxation stops, often at its first step in the second functional, once it is predicted to gain under 4 meV more in the first or 8 meV in the second, and that gain is counted. One that runs out of steps may have up to 50 meV left. The size correction (after Kumagai and Oba) uses a static permittivity of 9.5 to 10.4 by axis.", "Only the nearest neighbours are listed, so longer bonds may be left out.", "The remaining notes are on the crystal's structure and ground state.", "r²SCAN puts Cu's and Ag's filled d levels too high, so such a compound's gap is typically 0.6 to 1.1 eV too narrow, and can close."], "caution": "Some of these results are doubtful; see the notes after them.", "values": {"host_band_gap_eV": 1.68, "stable_charges": [1, 0], "transition_levels": [{"charges": "+1/0", "above_valence_band_eV": 1.66, "below_conduction_band_eV": 0.02, "kind": "shallow donor"}], "formation_energy_with_fermi_level_at_valence_band_top_eV": {"+1": -0.03, "0": 1.63, "-1": 3.65}, "formation_energy_with_fermi_level_in_mid_gap_eV": 0.81, "growth_for_these_energies": {"favours_the_defect": "most", "chemical_potentials_from_elements_at_0_K_eV": {"Zn": -1.08, "Cu": -0.02}, "in_equilibrium_with": ["solid Cu₄Si from our own calculations", "solid ZnSe from the Materials Project", "solid SiSe₂ (structure by analogy)"]}}, "structure": {"cell": {"a": 7.738, "b": 6.772, "c": 6.452}, "sites": [["Cu", "4b", 0.2478, 0.1732, 0], ["Zn", "2a", 0, 0.3484, 0.4898], ["Si", "2a", 0, 0.6687, 0.9899], ["Se", "2a", 0, 0.3493, 0.8726], ["Se", "2a", 0, 0.6813, 0.3471], ["Se", "4b", 0.2399, 0.8369, 0.8703]], "relaxed_in": "r²SCAN", "starting_structure": "a calculated one from the Materials Project"}, "ground_state": {"method": "r²SCAN", "program": "our DFT code", "energy_above_hull_meV_per_atom": 4, "magnetic_order": "none"}, "notes_on_the_results": {"notes": ["Aligned by the mean electrostatic potential, HSE06's valence-band top lies 0.59 eV below r²SCAN's, and its conduction-band bottom 0.16 eV above r²SCAN's, whose gap is 0.92 eV with the supercell's settings. Unless it is said below, a deep level stays put while those edges move, so its depth changes by that edge's shift.", "With r²SCAN, VASP also relaxed the states that are stable or nearly so in a larger supercell, of 160 atoms whose images lie 15.5 Å apart, and corrected them likewise. That changed their energies by −0.01 eV at +1. The results include those changes, while the structures and any other state's energy are the first cell's. Counting from the valence-band top, the first cell alone gave (+1/0) shallow, about 0.021 eV from the conduction-band bottom by a hydrogen-like model.", "The level (+1/0) is shallow: no deeper state of its electron was found by a search that began in PBEsol, and a hydrogen-like model with a calculated band mass of 0.16 free-electron masses binds it by roughly 0.021 eV. No negative state was found to be stable in the gap (though the crossing (+1/−1) lies only 0.17 eV inside the conduction band).", "At a charge of +1, it has 4 Se at 2.45 to 2.48 Å, where Cu had 4 Se at 2.39 to 2.43 Å.", "At a charge of −1 it or the atoms near it can rearrange, but the best such structure that was found misses being stable by 0.35 eV where it comes nearest: it has 1 Si at 2.43 Å, 3 Se at 2.47 to 2.63 Å and 1 Cu at 2.73 Å, where Cu had 4 Se at 2.39 to 2.43 Å (of which 1 Se is now 3.73 Å away), and lies 1.5 Å off the site.", "These energies put the crystal 4 meV per atom above its competing phases of other formulas, which is within the functional's error, so it is taken as level with them, which narrows the chemical potentials' range or fixes them.", "At a charge of −1 the extra electrons spread widely from each of the search's usual starting structures that settled in PBEsol, whose conduction band lies too low. So four distorted starting structures were relaxed again at a k-point where that band lies 0.60 eV higher. The lowest structure that kept those electrons localised was relaxed in r²SCAN at the usual k-point, and kept them there too.", "With the Fermi level less than 0.03 eV above the valence-band top its energy is below zero, so it would form until it had pushed the Fermi level back.", "Another form of this crystal is 4 meV per atom lower, so this one may be unstable to a distortion that this supercell can't hold."]}, "run_times": {"this_property": ["Our DFT code, r²SCAN single point (16 atoms, 36 k-points): 20 s on 4 vCPUs (AMD EPYC).", "Our DFT code, HSE06 single point with band energies (16 atoms, 54 k-points, bands at 3 k-points): 4.3 min on 16 vCPUs (AMD EPYC).", "Our DFT code, r²SCAN single point with band energies (16 atoms, 54 k-points, bands at 4 k-points): 31 s on 4 vCPUs (Intel Xeon).", "Our DFT code, r²SCAN DFPT Γ-point phonons, permittivity and Born charges with their ground state (16 atoms, 72 k-points, further k-points of its own for the field's response): 24 min on 4 vCPUs (Intel Xeon Platinum 8259CL).", "pydefect, finite-size charge corrections, 14 runs: 2 to 4 s each on 4 vCPUs (AMD EPYC), summing to 37 s.", "Its runs, timed or not, include those on the perfect crystal, and any on an element, but not those behind its hull of competing phases."]}}